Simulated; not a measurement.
{"formula": "Ti4ZnC2S", "space_group": "P-6m2", "property": "optical response and colour of a metal", "method": {"name": "r²SCAN", "program": "dft", "known_error": "In our tests on 21 metals, its reflectance near 633 nm missed the measured one by 4 percentage points in the median, but by 19 to 28 in copper, TiN and AuAl₂, and in an earlier test by 38 in VN."}, "notes": ["The spectrum is that of independent particles, without local fields or spin–orbit coupling. The free electrons' damping isn't calculated, but taken as 0.1 eV. The transitions between bands are smeared by 0.1 eV, and their lifetimes, which would smooth peaks and dips, are left out.", "A reflectance is a flat surface's at normal incidence, and the colour is that of its mirror reflection in daylight. They and ε are means over polarisations. The film is free-standing and has that mean ε, and the sunlight is AM1.5G. The sphere is far smaller than the wavelength, and a value for a range is a mean over photon energy. The dip is the lowest clear local minimum from 390 to 750 nm, and its place is only rough.", "The lowest plasmon is taken as the first energy at which ε₁ rises through zero with an ε₂ under 2, or under 5 if that zero is sharp. The strongest peak of energy loss can lie far higher. Over 8 eV ε₁ often grazes zero, so the plasmon can be many eV wide, and another zero could have counted. Its energy hasn't been tested against measurement."], "values": {"unscreened_plasma_energy_of_free_electrons_eV": 3.27, "least_unscreened_plasma_energy_over_polarisations_eV": 1.55, "polarisation_of_plasmon_and_onset": "across c", "lowest_plasmon_eV": 20.01, "interband_onset_eV": null, "reflectance_percent": {"450 nm": 43, "550 nm": 46, "633 nm": 47, "650 nm": 47}, "permittivity_at_633_nm": {"ε1": 2.1, "ε2": 15}, "dip_in_reflectance": {"wavelength_nm": 480, "reflectance_percent": 41}, "interband_ε2": {"0.5 eV": 47, "0.75 eV": 41, "1 eV": 34, "1.25 eV": 25, "1.5 eV": 18, "2 eV": 15, "3 eV": 13, "5 eV": 11}, "colour_CIELAB": {"L*": 73, "a*": 2, "b*": 3, "C*": 3}, "sunlight_absorbed_by_an_opaque_piece_percent": 47, "daylight_through_a_10_nm_film_percent": 32, "width_of_hyperbolic_range_eV": 0.0, "absorption_of_a_small_sphere_in_water_um2_per_um3": {"400 to 700 nm": 15, "700 to 1350 nm": 6.5}, "mean_interband_ε2_from_800_to_2500_nm": 32}, "structure": {"cell": {"a": 3.126, "c": 12.418}, "sites": [["Ti", "2g", 0, 0, 0.3625], ["Ti", "2h", "1/3", "2/3", 0.18], ["Zn", "1a", 0, 0, 0], ["C", "2i", "2/3", "1/3", 0.2688], ["S", "1d", "1/3", "2/3", 0.5]], "relaxed_in": "r²SCAN", "starting_structure": "a calculated one from the Open Quantum Materials Database"}, "ground_state": {"method": "r²SCAN", "program": "dft", "energy_above_hull_meV_per_atom": 40, "magnetic_order": "none"}, "notes_on_the_results": {"notes": ["The free electrons' plasma energy is 3.27 eV (3.9 across c and 1.5 along c). The plasmon is given for light polarised across c, where the crystal conducts best. That polarisation's ε₁ first rises through zero at 0.65 eV, but with an ε₂ of 34 that is too damped to count as a plasmon. The lowest zero that is sharp, or has little loss, is the plasmon at 20.01 eV.", "Up to 8 eV, the mean ε₂ of the transitions between bands has a local peak of 14 at 5.4 eV. For light polarised across c, the ε₂ of the transitions between bands is already over 1 at 0.3 eV, the lowest energy that is looked at, so no onset is given. A clear window, in which it stays under 1 just above the plasmon, is looked for only where the plasmon lies under 5 eV.", "At 633 nm, by axis, ε is 0.42 + 18i across c and 5.4 + 11i along c. Depending on the polarisation, it reflects 51% across c and 38% along c, a contrast of 14 points by the unrounded values.", "The absorption of a small sphere of it in water has no strong, clear peak between 0.5 and 5 eV, but rises to 37 μm² per μm³ by 5 eV. The sphere's plasmon needs ε₁ near −3.5 and a small ε₂.", "From 0.85 eV to 1.30 eV, ε₁ is negative for one polarisation and positive for another, and that is the widest of several such stretches. But to count as hyperbolic it has to be larger in size than ε₂ in both, and no such range is 0.05 eV wide. Within that stretch it comes nearest at 1.12 eV, where ε is −9.4 + 28i across c and 5.4 + 29i along c."]}, "run_times": {"this_property": ["r²SCAN single point with independent-particle optics (8 atoms, 784 k-points, 92 bands, k·p interpolation between the k-points): 63 s on 4 vCPUs (AMD EPYC)."]}}